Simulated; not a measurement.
{"formula": "Bi2Se2S", "space_group": "R-3m", "property": "infrared spectrum", "method": {"name": "r²SCAN+rVV10, from the harmonic vibrations at Γ and the Born charges, with the response to a field in r²SCAN", "program": "dft", "known_error": "In our tests of r²SCAN on 200 measured infrared and Raman lines of 41 crystals, half of the frequencies were within 1.6% and nine in ten within 7%, soft ones worst, but no intensity was compared with a measurement."}, "notes": ["By symmetry, the optical modes are 2A1g + 2Eg, seen in Raman spectra alone; and 2A2u + 2Eu, seen in infrared spectra alone.", "The lines are at their harmonic, transverse frequencies. Stability away from Γ wasn't calculated. Intensities are areas, averaged over directions and for a mole of the formula as it's written. A relative one has the largest as 100, and is null where symmetry forbids the line. Brackets give the direction of the field that is absorbed. Only the main shares of the kinetic energy are given. A line with no motion named may still stretch bonds.", "The remaining notes are on the crystal's structure and ground state.", "Without spin–orbit coupling, the gap in r²SCAN+rVV10 of a compound of Pb, Bi or Po can be far wider than the real one, as it is in PbTe and Bi₂Te₃.", "With spin–orbit coupling a gap in r²SCAN+rVV10 is usually too narrow, so it needn't be nearer the real one than the gap without."], "caution": "Some of these results are doubtful; see the notes after them.", "values": {"infrared_active_lines": 4, "strongest_line_cm-1": 89, "its_intensity_km_per_mol": 2591, "total_intensity_km_per_mol": 3285, "highest_polar_longitudinal_frequency_cm-1": 249, "lines": [{"frequency_cm-1": 39, "symmetry": "Eg", "relative_intensity": null, "raman_active": true, "kinetic_energy": "Bi 84%, Se 16%"}, {"frequency_cm-1": 74, "symmetry": "A1g", "relative_intensity": null, "raman_active": true, "kinetic_energy": "Bi 69%, Se 31%"}, {"frequency_cm-1": 89, "symmetry": "Eu (⊥ c)", "relative_intensity": 100, "raman_active": false, "kinetic_energy": "Se 48%, Bi 31%, S 21%", "motion": "stretches Bi–Se"}, {"frequency_cm-1": 138, "symmetry": "Eg", "relative_intensity": null, "raman_active": true, "kinetic_energy": "Se 84%, Bi 16%", "motion": "stretches Bi–Se"}, {"frequency_cm-1": 177, "symmetry": "A2u (∥ c)", "relative_intensity": 2, "raman_active": false, "kinetic_energy": "Se 72%, Bi 28%", "motion": "stretches Bi–Se"}, {"frequency_cm-1": 180, "symmetry": "Eu (⊥ c)", "relative_intensity": 12, "raman_active": false, "kinetic_energy": "S 73%, Se 26%"}, {"frequency_cm-1": 190, "symmetry": "A1g", "relative_intensity": null, "raman_active": true, "kinetic_energy": "Se 69%, Bi 31%", "motion": "stretches Bi–Se"}, {"frequency_cm-1": 224, "symmetry": "A2u (∥ c)", "relative_intensity": 12, "raman_active": false, "kinetic_energy": "S 95%"}]}, "structure": {"cell": {"a": 4.096, "c": 28.965}, "sites": [["Bi", "6c", 0, 0, 0.3962], ["Se", "6c", 0, 0, 0.216], ["S", "3a", 0, 0, 0]], "relaxed_in": "r²SCAN+rVV10", "starting_structure": "a calculated one from the Alexandria database"}, "ground_state": {"method": "r²SCAN+rVV10", "program": "dft", "energy_above_hull_meV_per_atom": 0, "magnetic_order": "none"}, "notes_on_the_results": {"notes": ["The Born charges, as means over directions and each element's atoms, are 4.94 for Bi, −2.75 for Se and −4.37 for S.", "Spin–orbit coupling closes the gap in r²SCAN+rVV10, so these values, which leave it out, may be far off.", "The remaining notes are on the crystal's structure and ground state.", "Learned potentials relaxed some other structures of this formula and put them higher, and DFT didn't calculate them, so one may still be lower."]}, "run_times": {"this_property": ["r²SCAN+rVV10 finite-difference Γ-point phonons with their ground state (5 atoms, 338 k-points): 47 s on 16 vCPUs (AMD EPYC).", "r²SCAN DFPT permittivity and Born charges with their ground state (5 atoms, 338 k-points, 3,136-point k-mesh for the field's response in a reduced basis): 20 min on 16 vCPUs (AMD EPYC).", "Together these used 5.6 vCPU-hours."]}}